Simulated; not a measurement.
{"material": "amorphous SiO₂/largely crystalline HfO₂ with an oxide layer of 75% Na and 25% In", "family": "dipole layers between amorphous silica and largely crystalline hafnia", "design": {"dopant": "In", "codopant": "Na", "share": 75}, "added_cations_1e14_per_cm2": {"In": 1.81, "Na": 5.44}, "method": "Learned potentials made this structure. NEP89 quenched the two films, and PET-MAD relaxed them, and then, with every mass set to 25 u, melted the middle of the stack at 5000 K, held it at 3200 K for 4.5 ps, cooled it to 1400 K in 9 ps and then to 100 K, and relaxed it. r²SCAN at 500 eV (PAW, Γ point, dipole correction) then relaxed it for up to 12 steps, towards 0.12 eV/Å. Atoms tagged 0 stayed where the potentials put them, and those tagged 2 moved as one body. The undoped stacks' and crystalline oxides' values were calculated beforehand in the DFT code, with the same PAW files. A threshold shift is the vacuum step of a blank, which is the same stack with a layer of HfO₂, less this stack's.", "check_against_measurements": "This method missed its check: for six elements, differences between mean shifts were 0.32 V off, where 0.25 was allowed and predicting no change gives 0.44. That supports a large change's direction, and not its size. The other quantities are unchecked. No measured shift was compared for In. No measured shift was compared for Na.", "limits": "There is no silicon channel, gate metal or fixed charge, and the layer was put at the interface by hand. The potentials have no explicit long-range electrostatics. PET-MAD's energies favour large dipoles more than r²SCAN's do, so it probably exaggerates differences between layers. The slab's free faces can set its gap. The melt's height is fixed by an assumed volume for each oxide, which the added thickness mostly repeats.", "note": "This is one small glass. Its step scatters from glass to glass by 0.6 to 1.2 V, depending on the layer, so only the mean of many is a prediction. A state's shares are as the DFT code divides it among the atoms, and another division would give other shares.", "zero_of_the_shifts": "The blank only adds HfO₂ to HfO₂, which should shift nothing, yet its vacuum step lies 0.26 ± 0.05 V from that of the stack with no layer, for an unknown cause. So the zero of these shifts is unsure by about that much, and those from the blank were mostly more negative than the measured ones.", "threshold_shift_of_all_cells_V": {"mean": -1.382, "standard_error": 0.087, "cells": 126, "mean_from_the_stack_with_no_layer": -1.115}, "r2SCAN": {"vacuum_step_hafnia_less_silica_eV": -0.486, "slab_gap_eV": 2.559, "highest_filled_state_shares": {"O": 0.95, "Si": 0.0, "Hf": 0.05, "In": 0.0, "Na": 0.0}, "lowest_empty_state_shares": {"O": 0.44, "Si": 0.53, "Hf": 0.0, "In": 0.0, "Na": 0.03}, "threshold_shift_V": -0.804, "largest_force_left_eV_per_angstrom": 0.115, "dopants": {"In": {"effective_coordination_number": 4.11, "oxygen_bond_angstrom": 2.081, "share_of_its_oxygens_on_Si": 0.44, "share_of_its_oxygens_on_Hf": 0.56}, "Na": {"effective_coordination_number": 3.77, "oxygen_bond_angstrom": 2.376, "share_of_its_oxygens_on_Si": 0.48, "share_of_its_oxygens_on_Hf": 0.52}}, "Si_O_Si_bridges": 45, "oxygens_on_one_Si": 7, "O_O_bonds": 0}, "structure_from_the_learned_potentials": {"cell_angstrom": [10.5, 10.5, 29.0], "elements": "O Si O Si O O O Si Si Si Si O O O O O O O Si O O O O O O O O Si Si O O O Si Si Si Si O O O O O Si O Si Si O O Si O O O Si Si Si O O Si O O O O O O O O O O Si Si O O Si O O O Hf Hf O O O O Hf Hf O O Hf O O O Hf Hf O Hf O O O O O O Hf Hf Hf O Hf Hf O O O O O O O O O Hf Hf Hf O O O O Hf Hf O O O Hf O O Hf O Hf Hf O Hf O O O O Hf O O O O In O O Na Na In O Na Na O O Na O Na", "tags": "00011100100010000111001100100010110000110000111000011111110011111011111012211122112222122111112111222211121111111112222122222211112121212212222211111111111111", "positions_angstrom": [[5.39, 8.342, 6.097], [2.246, 3.444, 6.181], [2.34, 6.485, 8.165], [1.747, 6.977, 12.101], [9.189, 5.086, 10.932], [9.018, 9.529, 13.591], [1.194, 2.421, 5.463], [0.856, 8.887, 6.68], [7.781, 4.53, 10.352], [4.861, 2.137, 6.796], [2.404, 6.354, 6.536], [0.125, 1.775, 7.788], [9.343, 9.811, 10.903], [1.341, 10.381, 6.242], [5.27, 7.155, 8.413], [6.27, 3.005, 6.808], [5.158, 4.375, 8.656], [4.009, 2.182, 14.192], [2.462, 1.449, 14.336], [6.004, 7.155, 12.939], [3.773, 2.955, 5.888], [7.704, 4.504, 8.691], [0.566, 8.336, 12.324], [8.111, 5.664, 13.682], [3.962, 6.274, 6.167], [1.108, 8.76, 8.277], [2.162, 7.872, 10.584], [6.443, 4.4, 7.66], [5.823, 9.786, 6.711], [7.312, 9.922, 6.122], [7.058, 0.562, 10.339], [1.628, 7.661, 5.941], [7.42, 6.447, 12.461], [6.483, 1.876, 11.127], [0.986, 2.712, 8.768], [5.941, 8.342, 9.268], [6.418, 5.698, 6.668], [5.719, 9.681, 8.34], [5.459, 0.16, 14.879], [6.345, 2.702, 15.071], [4.353, 1.982, 8.347], [0.433, 1.247, 6.285], [5.031, 0.62, 6.237], [8.786, 10.09, 6.675], [4.26, 9.562, 14.574], [5.121, 8.306, 10.664], [3.413, 6.98, 12.421], [1.553, 7.498, 9.179], [9.752, 8.802, 6.412], [9.444, 0.815, 5.823], [1.853, 4.984, 5.846], [5.588, 1.618, 14.147], [0.1, 5.32, 10.225], [4.741, 7.883, 12.182], [2.803, 10.352, 14.539], [1.671, 1.692, 13.003], [9.493, 8.808, 12.224], [5.048, 2.583, 10.713], [0.121, 3.906, 9.416], [8.699, 10.322, 8.29], [7.506, 8.466, 9.618], [6.824, 5.561, 11.176], [8.497, 7.561, 11.966], [0.122, 6.664, 9.35], [2.53, 2.836, 9.971], [2.088, 3.343, 7.78], [1.323, 5.526, 11.262], [8.162, 9.963, 9.787], [4.163, 3.103, 9.439], [7.602, 3.016, 10.888], [6.261, 1.498, 12.684], [5.295, 6.881, 6.811], [10.185, 7.74, 15.562], [7.855, 0.626, 23.532], [7.527, 9.376, 21.719], [7.259, 7.571, 17.941], [7.442, 0.791, 18.058], [0.612, 7.613, 19.802], [10.296, 0.631, 23.482], [4.998, 9.382, 21.523], [6.083, 2.566, 17.873], [1.549, 3.989, 16.608], [1.164, 4.126, 22.008], [2.604, 4.124, 23.534], [5.045, 7.63, 23.481], [9.0, 5.876, 23.108], [8.596, 5.998, 18.197], [7.855, 4.126, 23.537], [2.277, 2.376, 21.72], [10.003, 2.457, 19.452], [8.722, 9.026, 15.519], [3.736, 4.223, 19.363], [7.489, 4.246, 18.435], [7.258, 7.803, 15.957], [2.605, 0.625, 23.534], [8.905, 4.155, 19.832], [0.752, 2.519, 17.887], [0.963, 0.748, 19.804], [7.527, 2.377, 21.721], [3.749, 5.875, 23.109], [3.75, 9.374, 23.108], [6.414, 4.127, 22.009], [0.069, 4.21, 15.36], [10.356, 5.711, 19.351], [10.34, 9.454, 19.258], [2.277, 9.376, 21.72], [6.186, 4.13, 19.936], [3.526, 2.306, 17.624], [1.343, 6.353, 13.583], [0.877, 4.072, 19.976], [1.118, 9.691, 17.696], [6.002, 5.724, 17.789], [3.607, 0.418, 19.201], [1.008, 5.54, 17.738], [4.678, 2.412, 19.379], [1.164, 0.626, 22.009], [9.001, 2.376, 23.11], [10.296, 4.131, 23.478], [10.25, 2.383, 21.524], [8.56, 2.63, 17.85], [7.855, 7.626, 23.534], [1.165, 7.626, 22.006], [9.0, 9.376, 23.108], [2.604, 7.624, 23.532], [10.249, 9.385, 21.522], [10.248, 5.885, 21.523], [4.884, 9.354, 19.421], [8.89, 8.709, 18.105], [8.357, 0.306, 16.354], [4.744, 5.887, 19.431], [2.277, 5.874, 21.72], [2.022, 0.954, 17.941], [6.414, 7.626, 22.008], [6.131, 0.742, 19.857], [6.414, 0.625, 22.008], [8.947, 0.591, 19.368], [7.527, 5.875, 21.722], [10.296, 7.631, 23.479], [6.289, 7.584, 19.852], [3.75, 2.375, 23.11], [4.999, 2.382, 21.526], [5.045, 4.13, 23.481], [5.046, 0.627, 23.48], [4.998, 5.884, 21.524], [4.736, 3.287, 16.242], [3.826, 7.654, 19.039], [6.229, 9.492, 17.953], [2.136, 7.551, 17.553], [5.3, 6.567, 15.272], [10.018, 5.965, 14.481], [4.023, 8.335, 15.518], [1.703, 8.306, 14.799], [2.286, 3.669, 12.249], [4.468, 9.281, 12.955], [3.33, 4.692, 15.974], [1.963, 10.249, 11.838], [1.833, 1.891, 15.76], [9.12, 2.37, 15.527]]}, "structure_after_r2SCAN": {"cell_angstrom": [10.5, 10.5, 29.0], "elements": "O Si O Si O O O Si Si Si Si O O O O O O O Si O O O O O O O O Si Si O O O Si Si Si Si O O O O O Si O Si Si O O Si O O O Si Si Si O O Si O O O O O O O O O O Si Si O O Si O O O Hf Hf O O O O Hf Hf O O Hf O O O Hf Hf O Hf O O O O O O Hf Hf Hf O Hf Hf O O O O O O O O O Hf Hf Hf O O O O Hf Hf O O O Hf O O Hf O Hf Hf O Hf O O O O Hf O O O O In O O Na Na In O Na Na O O Na O Na", "tags": "00011100100010000111001100100010110000110000111000011111110011111011111012211122112222122111112111222211121111111112222122222211112121212212222211111111111111", "positions_angstrom": [[5.39, 8.342, 6.097], [2.246, 3.444, 6.181], [2.34, 6.485, 8.165], [1.752, 6.974, 12.064], [9.19, 5.11, 10.929], [9.128, 9.659, 13.558], [1.194, 2.421, 5.463], [0.856, 8.887, 6.68], [7.772, 4.567, 10.358], [4.861, 2.137, 6.796], [2.404, 6.354, 6.536], [0.125, 1.775, 7.788], [9.353, 9.829, 10.878], [1.341, 10.381, 6.242], [5.27, 7.155, 8.413], [6.27, 3.005, 6.808], [5.158, 4.375, 8.656], [4.002, 2.178, 14.074], [2.452, 1.478, 14.262], [5.988, 7.202, 12.937], [3.773, 2.955, 5.888], [7.704, 4.504, 8.691], [0.586, 8.346, 12.274], [8.082, 5.695, 13.692], [3.962, 6.274, 6.167], [1.108, 8.76, 8.277], [2.182, 7.884, 10.567], [6.443, 4.4, 7.66], [5.823, 9.786, 6.711], [7.312, 9.922, 6.122], [7.079, 0.604, 10.281], [1.628, 7.661, 5.941], [7.414, 6.502, 12.474], [6.485, 1.887, 11.099], [0.986, 2.712, 8.768], [5.941, 8.342, 9.268], [6.418, 5.698, 6.668], [5.719, 9.681, 8.34], [5.427, 0.146, 14.806], [6.345, 2.69, 14.949], [4.353, 1.982, 8.347], [0.433, 1.247, 6.285], [5.031, 0.62, 6.237], [8.786, 10.09, 6.675], [4.207, 9.577, 14.546], [5.117, 8.323, 10.658], [3.426, 6.901, 12.345], [1.553, 7.498, 9.179], [9.752, 8.802, 6.412], [9.444, 0.815, 5.823], [1.853, 4.984, 5.846], [5.569, 1.594, 14.069], [0.096, 5.325, 10.21], [4.709, 7.865, 12.159], [2.773, 10.394, 14.546], [1.664, 1.686, 12.923], [9.528, 8.863, 12.22], [5.044, 2.583, 10.7], [0.121, 3.906, 9.416], [8.699, 10.322, 8.29], [7.506, 8.469, 9.617], [6.836, 5.632, 11.162], [8.499, 7.625, 12.019], [0.117, 6.673, 9.335], [2.516, 2.824, 9.961], [2.088, 3.343, 7.78], [1.336, 5.531, 11.217], [8.164, 9.969, 9.781], [4.152, 3.102, 9.437], [7.576, 3.063, 10.918], [6.257, 1.416, 12.621], [5.295, 6.881, 6.811], [10.232, 7.847, 15.512], [7.869, 0.941, 23.372], [7.541, 9.691, 21.559], [7.266, 7.855, 17.803], [7.457, 1.092, 17.897], [0.631, 7.909, 19.629], [10.31, 0.946, 23.321], [5.012, 9.697, 21.362], [6.057, 2.864, 17.713], [1.644, 4.215, 16.499], [1.178, 4.441, 21.848], [2.618, 4.439, 23.374], [5.059, 7.945, 23.321], [9.015, 6.191, 22.948], [8.624, 6.299, 18.057], [7.869, 4.441, 23.376], [2.292, 2.691, 21.56], [10.01, 2.748, 19.296], [8.842, 9.231, 15.52], [3.746, 4.557, 19.242], [7.513, 4.557, 18.287], [7.306, 8.075, 15.824], [2.619, 0.94, 23.374], [8.926, 4.457, 19.671], [0.748, 2.788, 17.737], [0.982, 1.033, 19.644], [7.541, 2.692, 21.56], [3.763, 6.19, 22.949], [3.764, 9.689, 22.947], [6.428, 4.442, 21.849], [0.126, 4.326, 15.279], [10.4, 6.003, 19.175], [10.353, 9.746, 19.102], [2.291, 9.691, 21.559], [6.2, 4.444, 19.774], [3.438, 2.722, 17.501], [1.33, 6.369, 13.534], [0.892, 4.369, 19.812], [1.106, 9.966, 17.534], [6.022, 6.048, 17.634], [3.65, 0.724, 18.974], [1.074, 5.793, 17.566], [4.67, 2.738, 19.23], [1.178, 0.941, 21.848], [9.015, 2.691, 22.949], [10.31, 4.446, 23.318], [10.264, 2.698, 21.364], [8.55, 2.922, 17.71], [7.87, 7.941, 23.373], [1.179, 7.941, 21.846], [9.014, 9.691, 22.948], [2.619, 7.939, 23.372], [10.263, 9.7, 21.362], [10.262, 6.2, 21.362], [4.913, 9.668, 19.268], [8.93, 8.98, 17.897], [8.389, 0.571, 16.223], [4.764, 6.2, 19.287], [2.291, 6.189, 21.559], [2.02, 1.227, 17.771], [6.428, 7.941, 21.848], [6.144, 1.063, 19.697], [6.428, 0.94, 21.847], [8.961, 0.869, 19.199], [7.541, 6.19, 21.562], [10.31, 7.946, 23.318], [6.317, 7.904, 19.704], [3.764, 2.69, 22.95], [5.014, 2.696, 21.365], [5.059, 4.445, 23.32], [5.06, 0.942, 23.32], [5.012, 6.199, 21.364], [4.774, 3.459, 16.049], [3.848, 7.971, 18.912], [6.26, 9.783, 17.805], [2.145, 7.854, 17.447], [5.357, 6.674, 15.274], [10.002, 6.082, 14.462], [3.981, 8.359, 15.504], [1.719, 8.307, 14.704], [2.27, 3.742, 12.31], [4.325, 9.248, 12.922], [3.395, 4.866, 15.693], [2.057, 10.252, 11.756], [1.852, 2.008, 15.661], [9.174, 2.553, 15.364]]}, "run_times": ["melt and quench of 2 cells with the learned potential PET-MAD, 64 runs (158 atoms): 2,750 to 7,012 s each on 4 vCPUs (AMD EPYC, Intel Xeon).", "r²SCAN relaxation, 126 runs (158 atoms): 117 to 786 s each on 16 vCPUs (AMD EPYC, Intel Xeon).", "HSE06 single point, 4 runs (158 atoms): 365 to 646 s each on 16 vCPUs (AMD EPYC)."]}